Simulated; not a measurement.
{"formula": "C4H10CoKN2O7", "space_group": "P2/c", "property": "relaxed structure and formation energy", "method": {"name": "r²SCAN+U+rVV10 (U = 2.3 eV on Co)", "program": "dft", "known_error": "On molecular and organic crystals with hydrogen in our tests, none with a Hubbard U, it put 14 formation energies 0.1 eV per atom below their measured enthalpies, and made volumes 5% too small, on average. Its competing phases and elements may have used any of our builds. Put on one zero, their energies agreed within 0.13 meV per atom in nine of ten, but about one magnetic run in fifty ended in another state."}, "notes": ["The hull is built from a list of measured and predicted phases of these elements, in the same method. Most of those were relaxed by a learned potential and then loosely by DFT, which in a few left the potential's cell as it was.", "The energies of the metals with a U, and of O₂, F₂ and Cl₂, each have a shift that is fitted to measured formation enthalpies.", "The formation energy leaves out zero-point energy, which matters with so much hydrogen, and in our tests those of compounds rich in N–H bonds lay 0.06 to 0.19 eV per atom below their measured enthalpies.", "An organic compound can lie far above the hull and still keep, since its bonds change only over high barriers.", "The groups are judged by their atoms' distances, and leave out bonds to metals.", "A label such as C1 counts that element's sites, in the structure's order.", "Our list of phases has no other structure of this formula, so none was compared.", "In a compound of low-spin Fe, Co or Ni without moments, the gap in r²SCAN+U+rVV10 can be too wide as well as too narrow."], "caution": "Some of these results are doubtful; see the notes after them.", "structure": {"cell": {"a": 8.133, "b": 7.329, "c": 9.657, "beta": 124.13}, "sites": [["K", "2e", 0, 0.1784, 0.25], ["Co", "2f", 0.5, 0.0081, 0.25], ["C", "4g", 0.2052, 0.1524, 0.6248], ["C", "4g", 0.4809, 0.3757, 0.1638], ["O", "2e", 0, 0.5296, 0.25], ["O", "4g", 0.0426, 0.2332, 0.5528], ["O", "4g", 0.2666, 0.0348, 0.7472], ["O", "4g", 0.3328, 0.1707, 0.5844], ["N", "4g", 0.3814, 0.2005, 0.0835], ["H", "4g", 0.0157, 0.3893, 0.6782], ["H", "4g", 0.2326, 0.2085, 0.035], ["H", "4g", 0.3915, 0.1696, -0.0146], ["H", "4g", 0.3905, 0.4925, 0.0898], ["H", "4g", 0.3786, 0.3809, 0.3266]], "relaxed_in": "r²SCAN+U+rVV10 (U = 2.3 eV on Co)", "before_relaxation": {"source": "a measured one from the Crystallography Open Database", "space_group": "P2/c", "cell": {"a": 8.253, "b": 7.386, "c": 9.742, "beta": 124.3}, "sites": [["K", "2e", 0, 0.173, 0.25], ["Co", "2f", 0.5, 0.0062, 0.25], ["C", "4g", 0.2069, 0.1507, 0.6289], ["C", "4g", 0.4787, 0.3717, 0.1635], ["O", "2e", 0, 0.5228, 0.25], ["O", "4g", 0.0458, 0.2283, 0.5594], ["O", "4g", 0.2729, 0.0339, 0.7517], ["O", "4g", 0.3309, 0.1704, 0.5863], ["N", "4g", 0.38, 0.1973, 0.0852], ["H", "4g", 0.021, 0.42, 0.702], ["H", "4g", 0.264, 0.197, 0.044], ["H", "4g", 0.392, 0.169, 0.005], ["H", "4g", 0.397, 0.471, 0.102], ["H", "4g", 0.407, 0.377, 0.332]]}}, "values": {"formation_energy_eV_per_atom": -0.903, "energy_above_hull_meV_per_atom": 80, "band_gap_eV": 3.87, "gap_is_direct": true, "least_direct_gap_eV": 3.87, "density_g_per_cm3": 2.06, "volume_Å3_per_atom": 9.53, "magnetic_order": "none", "covalent_groups_of_non_metals_per_formula_unit": {"CO3": 2, "C2H8N2": 1, "H2O": 1}, "dimensions_of_bonding": 2, "is_polar": false, "nearest_neighbours_Å": {"O–H": 0.97, "N–H": 1.02, "C–H": 1.09, "C–O": 1.25, "Co–O": 1.91, "K–O": 2.57}, "neighbours": {"K": "7 O at 2.57 to 2.82 Å and 2 C at 3.02 Å [2 more C at 3.52 Å]", "Co": "4 O (2 at 1.91 and 2 at 1.92 Å) and 2 N at 1.94 Å [CoO₄N₂ octahedron, angles 69 to 99°]", "C1": "3 O (1 at 1.25 and 2 at 1.31 Å) and 1 K at 3.02 Å", "C2": "2 H at 1.09 Å (108° apart), 1 N at 1.48 Å and 1 C at 1.51 Å (N–C–C 107°)", "O1": "2 H at 0.97 Å (105° apart) and 1 K at 2.57 Å", "O2": "1 C at 1.25 Å and 1 K at 2.77 Å", "O3 and O4": "1 C at 1.31 Å, 1 Co at 1.91 to 1.92 Å (C–O–Co 89 to 90°) and 1 K at 2.69 to 2.82 Å", "N": "2 H at 1.02 and 1.03 Å (106° apart), 1 C at 1.48 Å and 1 Co at 1.94 Å (C–N–Co 109°)", "H1": "1 O at 0.97 Å, facing 1 O at 1.77 Å (O–H···O 177°)", "H2": "1 N at 1.03 Å, facing 1 O at 1.91 Å (N–H···O 178°)", "H3": "1 N at 1.02 Å, facing 1 O at 2.16 Å (N–H···O 149°)", "H4 and H5": "1 C at 1.09 Å"}, "lowest_mixture_of_other_formulas": [{"formula": "K2Co(CO3)2·4H2O", "space_group": "P2_1/c", "share_of_atoms": 0.46, "formation_energy_eV_per_atom": -1.429, "structure_is_from": "the Materials Project"}, {"formula": "NH4CH2O2N", "space_group": "Ibam", "share_of_atoms": 0.44, "formation_energy_eV_per_atom": -0.74, "structure_is_from": "the Materials Project"}, {"formula": "C", "share_of_atoms": 0.08}, {"formula": "Co", "share_of_atoms": 0.02}], "energy_above_that_mixture_meV_per_atom": 80}, "measured": ["Measured at 173 K: a = 8.253 Å, b = 7.386 Å, c = 9.742 Å and β = 124.30° (Belai et al., Acta Crystallographica C, 2001; COD 2012083). The relaxed volume is 2.9% smaller. In the measured cell, the relaxed fractional coordinates put every atom but H within 0.07 Å of its measured place, and every H within 0.31 Å. A measured place of H is often rough, above all where it was found with X-rays, which hardly see H and put it too near the atom that it is bonded to.", "Measured: volume 9.81 Å³/atom (173 K, diffraction)."], "notes_on_the_results": {"notes": ["DFT reaches this structure both by itself and after a learned potential has taken the relaxation's first steps. No distortion of lower symmetry was looked for, except any that an order of spins or orbitals brings, so the crystal may be unstable against one.", "The strongest bonds, judged by their lengths, form layers, and the shortest contact between those is O–H at 1.77 Å. Between atoms other than H it is O–O at 2.74 Å.", "The formation energy is relative to bcc K, Co's fitted energy, graphite, O₂'s fitted energy, N₂ molecules and H₂ molecules.", "The relaxed crystal is itself among the listed phases, and the Materials Project or the COD lists a sample in its space group.", "The lowest calculated mixture of competing phases rests on the fitted energy of Co, with which that metal's compounds are usually off by 0.1 eV for each of its atoms, and seldom by over 0.3. Alloys and other metal-rich compounds of Co are left out in r²SCAN+U+rVV10, and one of them might lower the mixture.", "No lower state came from starting with parallel spins.", "Occupations of the d shells' natural orbitals, out of 1 for each spin, with U = 2.3 eV on Co: Co, 1.00, 0.99 × 2, 0.35, 0.34 in both spins.", "A run that starts from free atoms' orbitals, with high parallel spins, ends instead in another insulating state with moments of 3.0 μB. That lies 61 meV per atom above the lowest state that a search of the orbitals finds, with both on a starting guess that a learned potential had relaxed and DFT hadn't.", "The band gap is direct, at the zone-boundary point k = (0, 0.5, 0). Here k is in the reciprocal axes of the conventional cell."]}, "run_times": {"relaxation_and_ground_state": ["The learned potential PET-OMat, first guess at the structure, which DFT may not use (50 atoms): 23 s on 4 vCPUs (AMD EPYC).", "r²SCAN+U+rVV10 single point, 2 runs (50 atoms, 3×3×3 k-mesh, spin-polarised): 40 to 49 s each on 4 vCPUs.", "r²SCAN+U+rVV10 single point (50 atoms, 3×3×3 k-mesh, spin-polarised): 16 s on 16 vCPUs (Intel Xeon).", "r²SCAN+U+rVV10 single point, 2 runs (50 atoms, 3×3×3 k-mesh, spin-polarised): 3 to 4 s each on one H100 GPU.", "r²SCAN+U+rVV10 search for the lowest filling of the orbitals, 3 runs (50 atoms, 6 k-points, spin-polarised, light settings): 12 to 28 min each on 4 vCPUs (Intel Xeon), summing to 55 min.", "r²SCAN+U+rVV10 relaxation, 3 runs (50 atoms): from 16 s (18 k-points, 9 steps) to 41 s (3×3×3 k-mesh, 12 steps) on 16 vCPUs, summing to 91 s.", "r²SCAN+U+rVV10 relaxation (50 atoms, 18 k-points, 8 steps): 42 s on 4 vCPUs (Intel Xeon Platinum 8488C).", "r²SCAN+U+rVV10 single point with band energies (50 atoms, 90 k-points, bands at 77 k-points): 17 s on 16 vCPUs (AMD EPYC 9R45).", "r²SCAN+U+rVV10 single point with band energies, 2 runs (50 atoms, 90 k-points): 50 s (bands at 26 k-points) and 66 s (bands at 20 k-points) on 4 vCPUs.", "Together these used 4.5 vCPU-hours and 8 s of an H100."]}}